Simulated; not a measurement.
{"formula": "Sc2Co2Ga3", "space_group": "C2/m", "property": "electric field gradients and quadrupole couplings", "method": {"name": "r²SCAN", "program": "dft", "known_error": "In our tests on 74 crystals, none a known magnet or with a U, 83 quadrupole couplings lay typically 10% from the measured ones, but small ones can be far off, and in four salts with nearly degenerate d orbitals Fe's Mössbauer splittings were mostly 1.6 to 3 times too large."}, "notes": ["The gradients are for atoms at rest. Vzz is the tensor's principal value of largest size. A coupling is the size of eQVzz/h, for the isotope's tabulated quadrupole moment Q (Stone, IAEA, INDC(NDS)-0833, 2021). A site's number counts its element's sites in the structure's order.", "The gradients are those of the magnetic state, whose order, uneven filling of the orbitals or slight distortion can give a site a gradient or an asymmetry that the structure's symmetry forbids. Where it makes a site's atoms differ, the largest is given. An NQR line leaves out the hyperfine field of that order, which would split it.", "The remaining notes are on the crystal's structure and ground state.", "r²SCAN puts the magnetic metals Cr, Fe and Co too low in energy beside many of their compounds, so one that has been made can seem unstable, most of all where that element is among its competing phases."], "caution": "Some of these results are doubtful; see the notes after them.", "values": {"sites": {"Sc": {"Vzz_1e21_V_per_m2": -2.83, "asymmetry": 0.27, "isotope": "45Sc", "quadrupole_coupling_size_MHz": 15.0, "highest_NQR_line_MHz": 3.2}, "Co": {"Vzz_1e21_V_per_m2": 2.92, "asymmetry": 0.9, "isotope": "59Co", "quadrupole_coupling_size_MHz": 29.6, "highest_NQR_line_MHz": 5.79}, "Ga1": {"Vzz_1e21_V_per_m2": 12.1, "asymmetry": 0.96, "Vzz_axis": "at 82° to its shortest bond (to Co)", "isotope": "69Ga", "quadrupole_coupling_size_MHz": 50.0, "highest_NQR_line_MHz": 28.6}, "Ga2": {"Vzz_1e21_V_per_m2": 5.59, "asymmetry": 0.96, "Vzz_axis": "at 64° to its shortest bond (to Co)", "isotope": "69Ga", "quadrupole_coupling_size_MHz": 23.1, "highest_NQR_line_MHz": 13.2}}}, "structure": {"cell": {"a": 9.192, "b": 3.926, "c": 6.482, "beta": 113.11}, "sites": [["Sc", "4i", 0.3511, 0, 0.2191], ["Co", "4i", 0.3672, 0, 0.8033], ["Ga", "2a", 0, 0, 0], ["Ga", "4i", 0.1339, 0, 0.4499]], "relaxed_in": "r²SCAN", "starting_structure": "a calculated one from the Alexandria database"}, "ground_state": {"method": "r²SCAN", "program": "dft", "energy_above_hull_meV_per_atom": 54, "magnetic_order": "antiferromagnetic"}, "notes_on_the_results": {"notes": ["By Löwdin's projections, Ga1's p orbital along the axis of Vzz holds 0.76 electrons, and the two across it 0.94 each on average; Ga2's p orbital along the axis of Vzz holds 0.77 electrons, and the two across it 0.87 each on average. These counts move charge from anions to cations, so they compare only between sites with like neighbours, and to about 0.03 electron. In our tests an imbalance of under 0.2 electron followed the gradient poorly.", "At Sc and Co, a coarser mesh of k-points may change the gradient by up to a quarter, or by 0.04 × 10²¹ V/m² where it is small.", "Where the asymmetry is near 1, Vzz's sign and axis say little.", "The remaining notes are on the crystal's structure and ground state.", "DFT often gives a metal weak moments that the real one lacks, so this one's may not be real."]}, "run_times": {"this_property": ["r²SCAN single point with electric field gradients, 2 runs (7 atoms, spin-polarised): 3.4 min (1,920 k-points) and 6.8 min (3,900 k-points) on 16 vCPUs (AMD EPYC).", "r²SCAN single point (7 atoms, 864 k-points, spin-polarised): 82 s on 16 vCPUs (AMD EPYC).", "Together these used 3.1 vCPU-hours."]}}